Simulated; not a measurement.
{"material": "amorphous SiO₂/largely crystalline HfO₂ with an oxide layer of 75% V and 25% W", "family": "dipole layers between amorphous silica and largely crystalline hafnia", "design": {"dopant": "W", "codopant": "V", "share": 75}, "added_cations_1e14_per_cm2": {"V": 5.44, "W": 1.81}, "method": "Learned potentials made this structure. NEP89 quenched the two films, and PET-MAD relaxed them, and then, with every mass set to 25 u, melted the middle of the stack at 5000 K, held it at 3200 K for 4.5 ps, cooled it to 1400 K in 9 ps and then to 100 K, and relaxed it. r²SCAN at 500 eV (PAW, Γ point, dipole correction) then relaxed it for up to 12 steps, towards 0.12 eV/Å. Atoms tagged 0 stayed where the potentials put them, and those tagged 2 moved as one body. The undoped stacks' and crystalline oxides' values were calculated beforehand in the DFT code, with the same PAW files. A threshold shift is the vacuum step of a blank, which is the same stack with a layer of HfO₂, less this stack's.", "check_against_measurements": "This method missed its check: for six elements, differences between mean shifts were 0.32 V off, where 0.25 was allowed and predicting no change gives 0.44. That supports a large change's direction, and not its size. The other quantities are unchecked. No measured shift was compared for V. No measured shift was compared for W.", "limits": "There is no silicon channel, gate metal or fixed charge, and the layer was put at the interface by hand. The potentials have no explicit long-range electrostatics. PET-MAD's energies favour large dipoles more than r²SCAN's do, so it probably exaggerates differences between layers. The slab's free faces can set its gap. The melt's height is fixed by an assumed volume for each oxide, which the added thickness mostly repeats.", "note": "This is one small glass. Its step scatters from glass to glass by 0.6 to 1.2 V, depending on the layer, so only the mean of many is a prediction. A state's shares are as the DFT code divides it among the atoms, and another division would give other shares.", "zero_of_the_shifts": "The blank only adds HfO₂ to HfO₂, which should shift nothing, yet its vacuum step lies 0.26 ± 0.05 V from that of the stack with no layer, for an unknown cause. So the zero of these shifts is unsure by about that much, and those from the blank were mostly more negative than the measured ones. This layer's mean shift is negative from the blank and positive from the stack with no layer, so the calculation doesn't show which way it moves a threshold.", "threshold_shift_of_all_cells_V": {"mean": -0.19, "standard_error": 0.072, "cells": 119, "mean_from_the_stack_with_no_layer": 0.081}, "left_out_of_the_mean_because": "the gap was under 0.2 eV", "r2SCAN": {"vacuum_step_hafnia_less_silica_eV": -2.129, "slab_gap_eV": 0.09, "highest_filled_state_shares": {"O": 0.92, "Si": 0.07, "Hf": 0.0, "W": 0.0, "V": 0.02}, "lowest_empty_state_shares": {"O": 0.26, "Si": 0.0, "Hf": 0.01, "W": 0.04, "V": 0.69}, "threshold_shift_V": 0.507, "largest_force_left_eV_per_angstrom": 0.081, "dopants": {"V": {"effective_coordination_number": 3.93, "oxygen_bond_angstrom": 1.724, "share_of_its_oxygens_on_Si": 0.36, "share_of_its_oxygens_on_Hf": 0.56}, "W": {"effective_coordination_number": 4.94, "oxygen_bond_angstrom": 1.862, "share_of_its_oxygens_on_Si": 0.09, "share_of_its_oxygens_on_Hf": 0.64}}, "Si_O_Si_bridges": 39, "oxygens_on_one_Si": 17, "O_O_bonds": 0}, "structure_from_the_learned_potentials": {"cell_angstrom": [10.5, 10.5, 30.0], "elements": "O Si O Si O O O Si Si Si Si O O O O O O O Si O O O O O O O O Si Si O O O Si Si Si Si O O O O O Si O Si Si O O Si O O O Si Si Si O O Si O O O O O O O O O O Si Si O O Si O O O O Hf O Hf O Hf O O O O O O O Hf O O O O Hf O Hf Hf Hf Hf Hf O O O O O O O O Hf Hf O O O O O O O O Hf Hf O O Hf O Hf O O Hf O Hf O Hf O O Hf O Hf O Hf Hf O Hf O O O O O O O O O O W O O V O O O O V V V V O O O W O O V O O", "tags": "11100011011101111000110011011101001011001111000111100000000100000100000112211211111112122112122122112222121111211122211212222222211211212212112211111111111111111111111111111", "positions_angstrom": [[4.299, 0.247, 13.606], [1.654, 4.618, 11.286], [5.96, 4.139, 11.735], [8.991, 2.382, 6.339], [5.299, 9.043, 7.238], [9.316, 6.219, 5.253], [0.845, 3.355, 11.8], [5.34, 10.272, 14.673], [4.609, 7.704, 7.821], [2.135, 6.773, 12.527], [5.167, 3.465, 10.509], [2.141, 1.328, 12.968], [9.418, 9.768, 7.6], [8.122, 9.596, 11.374], [7.316, 5.091, 9.807], [3.058, 7.798, 11.733], [4.353, 4.717, 9.805], [3.86, 3.095, 8.126], [1.38, 1.75, 6.698], [6.755, 5.609, 5.245], [2.708, 5.209, 12.416], [4.541, 7.801, 9.462], [10.026, 8.776, 5.252], [5.055, 3.831, 5.986], [8.476, 3.884, 12.149], [8.34, 1.421, 10.132], [8.08, 2.36, 7.693], [4.404, 8.36, 10.993], [10.122, 7.092, 10.878], [7.559, 6.299, 12.086], [10.437, 7.407, 7.451], [4.236, 2.339, 11.314], [5.292, 5.45, 5.919], [2.692, 6.386, 6.27], [2.296, 0.23, 9.014], [8.342, 5.941, 8.879], [5.626, 7.982, 11.932], [9.623, 5.869, 9.924], [0.071, 2.704, 6.611], [8.96, 0.892, 5.634], [1.905, 4.391, 9.723], [0.689, 1.879, 12.524], [0.984, 6.239, 11.346], [8.696, 0.598, 11.47], [9.948, 10.167, 6.102], [8.339, 5.241, 7.438], [8.464, 3.611, 5.42], [7.305, 1.692, 8.942], [4.342, 9.992, 11.15], [10.306, 0.828, 11.668], [6.122, 2.651, 9.497], [4.161, 2.634, 6.604], [5.199, 0.071, 7.753], [8.218, 5.172, 5.819], [0.951, 0.298, 6.1], [2.693, 2.35, 5.932], [10.4, 7.28, 5.82], [2.547, 5.174, 7.363], [3.906, 0.121, 8.731], [10.216, 8.393, 9.96], [8.208, 7.57, 8.72], [5.4, 6.366, 7.286], [3.919, 6.022, 5.236], [6.625, 0.3, 8.461], [1.715, 1.569, 8.261], [2.292, 0.754, 10.614], [4.995, 1.237, 6.627], [9.597, 8.398, 8.45], [3.162, 4.442, 8.691], [3.12, 7.67, 7.164], [1.366, 6.71, 5.418], [7.373, 4.874, 11.446], [1.547, 9.411, 8.721], [1.803, 9.766, 24.76], [1.804, 6.268, 24.764], [4.614, 3.1, 18.923], [10.015, 1.773, 17.412], [1.801, 2.766, 24.76], [6.359, 8.12, 20.424], [10.448, 6.073, 21.049], [4.576, 1.144, 20.422], [9.723, 8.013, 18.476], [4.877, 9.143, 15.825], [2.834, 1.948, 20.541], [8.13, 9.405, 20.18], [4.208, 4.518, 22.751], [8.09, 6.97, 20.576], [9.458, 4.524, 22.749], [2.954, 8.017, 24.336], [2.83, 10.06, 20.008], [5.885, 0.764, 18.694], [9.461, 8.016, 22.751], [9.701, 9.612, 14.331], [2.95, 1.016, 24.333], [6.729, 1.019, 22.947], [7.454, 8.186, 12.586], [0.368, 9.766, 23.231], [5.619, 6.268, 23.235], [7.778, 0.078, 18.611], [9.869, 8.12, 20.528], [9.454, 1.023, 22.748], [1.483, 4.518, 22.946], [9.494, 9.77, 24.699], [9.492, 2.771, 24.7], [0.584, 5.691, 18.16], [9.496, 6.268, 24.706], [8.684, 0.315, 16.744], [10.412, 7.326, 15.954], [8.093, 0.625, 14.702], [0.971, 4.519, 19.893], [6.733, 4.519, 22.945], [8.017, 2.64, 14.966], [0.432, 2.874, 21.09], [5.533, 9.823, 21.075], [4.204, 1.018, 22.75], [7.055, 6.268, 24.763], [4.245, 9.769, 24.708], [8.121, 2.13, 18.566], [5.191, 2.186, 17.273], [8.2, 1.018, 24.332], [0.333, 9.77, 21.17], [4.245, 6.266, 24.704], [8.204, 8.017, 24.335], [1.488, 8.017, 22.944], [2.95, 4.516, 24.334], [7.052, 2.77, 24.762], [6.735, 8.017, 22.946], [5.615, 2.769, 23.234], [7.054, 9.767, 24.761], [8.32, 5.094, 21.034], [3.42, 0.97, 17.719], [5.616, 9.767, 23.235], [6.532, 3.704, 17.037], [9.315, 4.262, 19.589], [0.365, 2.768, 23.231], [6.879, 4.493, 19.637], [8.202, 4.518, 24.334], [1.479, 1.017, 22.944], [1.068, 1.065, 20.499], [0.367, 6.269, 23.235], [5.537, 2.728, 21.197], [4.715, 4.453, 20.462], [4.21, 8.024, 22.753], [4.242, 2.768, 24.703], [8.326, 5.842, 17.565], [6.024, 0.948, 15.625], [9.534, 4.814, 14.451], [3.009, 8.526, 17.623], [5.072, 6.581, 16.918], [1.148, 1.448, 16.241], [6.751, 9.614, 14.106], [6.496, 8.682, 18.251], [7.961, 4.045, 18.073], [2.845, 4.972, 20.136], [4.5, 7.791, 19.408], [9.017, 3.462, 13.799], [5.672, 6.219, 21.116], [3.53, 3.082, 16.346], [1.306, 7.351, 13.744], [8.383, 7.467, 14.407], [9.97, 7.937, 14.233], [9.92, 6.678, 17.446], [2.837, 8.505, 19.395], [2.375, 2.168, 17.174], [8.028, 1.196, 12.821], [10.349, 2.244, 13.876], [1.474, 7.748, 19.863], [4.875, 8.186, 17.389], [9.442, 3.638, 17.047], [9.667, 7.671, 12.326], [3.496, 0.858, 11.865], [10.232, 0.638, 19.008], [1.259, 2.834, 18.443]]}, "structure_after_r2SCAN": {"cell_angstrom": [10.5, 10.5, 30.0], "elements": "O Si O Si O O O Si Si Si Si O O O O O O O Si O O O O O O O O Si Si O O O Si Si Si Si O O O O O Si O Si Si O O Si O O O Si Si Si O O Si O O O O O O O O O O Si Si O O Si O O O O Hf O Hf O Hf O O O O O O O Hf O O O O Hf O Hf Hf Hf Hf Hf O O O O O O O O Hf Hf O O O O O O O O Hf Hf O O Hf O Hf O O Hf O Hf O Hf O O Hf O Hf O Hf Hf O Hf O O O O O O O O O O W O O V O O O O V V V V O O O W O O V O O", "tags": "11100011011101111000110011011101001011001111000111100000000100000100000112211211111112122112122122112222121111211122211212222222211211212212112211111111111111111111111111111", "positions_angstrom": [[4.642, 0.523, 13.481], [1.644, 4.482, 11.3], [5.975, 4.154, 11.742], [8.991, 2.382, 6.339], [5.299, 9.043, 7.238], [9.316, 6.219, 5.253], [0.79, 3.256, 11.908], [5.71, 10.58, 14.533], [4.609, 7.704, 7.821], [2.236, 6.646, 12.453], [5.201, 3.501, 10.488], [2.221, 1.196, 13.01], [9.418, 9.768, 7.6], [8.211, 9.57, 11.333], [7.237, 5.283, 9.857], [3.252, 7.572, 11.682], [4.363, 4.749, 9.785], [3.86, 3.095, 8.126], [1.38, 1.75, 6.698], [6.755, 5.609, 5.245], [2.698, 5.052, 12.432], [4.623, 7.788, 9.452], [10.026, 8.776, 5.252], [5.055, 3.831, 5.986], [8.582, 4.003, 11.926], [8.468, 1.356, 9.995], [8.08, 2.36, 7.693], [4.498, 8.327, 10.973], [10.195, 7.019, 10.821], [7.47, 6.28, 12.338], [10.437, 7.407, 7.451], [4.256, 2.387, 11.258], [5.292, 5.45, 5.919], [2.692, 6.386, 6.27], [2.302, 0.245, 9.029], [8.342, 5.941, 8.879], [5.77, 8.139, 11.9], [9.64, 5.808, 9.891], [0.071, 2.704, 6.611], [8.96, 0.892, 5.634], [1.926, 4.235, 9.751], [0.773, 1.68, 12.505], [1.052, 6.143, 11.285], [8.785, 0.565, 11.342], [9.948, 10.167, 6.102], [8.339, 5.241, 7.438], [8.464, 3.611, 5.42], [7.328, 1.68, 8.924], [4.247, 9.939, 11.15], [10.403, 0.7, 11.58], [6.209, 2.69, 9.522], [4.161, 2.634, 6.604], [5.199, 0.071, 7.753], [8.218, 5.172, 5.819], [0.951, 0.298, 6.1], [2.693, 2.35, 5.932], [10.4, 7.28, 5.82], [2.547, 5.174, 7.363], [3.906, 0.121, 8.731], [10.248, 8.335, 9.941], [8.208, 7.57, 8.72], [5.4, 6.366, 7.286], [3.919, 6.022, 5.236], [6.625, 0.3, 8.461], [1.715, 1.569, 8.261], [2.321, 0.87, 10.605], [4.995, 1.237, 6.627], [9.597, 8.398, 8.45], [3.162, 4.442, 8.691], [3.12, 7.67, 7.164], [1.366, 6.71, 5.418], [7.338, 4.972, 11.472], [1.566, 9.417, 8.807], [2.257, 10.234, 24.533], [2.258, 6.736, 24.537], [5.121, 3.568, 18.665], [10.502, 2.179, 17.109], [2.256, 3.233, 24.533], [6.83, 8.579, 20.23], [10.902, 6.51, 20.83], [5.028, 1.596, 20.159], [10.182, 8.524, 18.284], [5.238, 9.481, 15.706], [3.29, 2.435, 20.283], [8.588, 9.867, 19.991], [4.662, 4.986, 22.524], [8.558, 7.409, 20.34], [9.912, 4.992, 22.522], [3.408, 8.485, 24.109], [3.278, 10.517, 19.919], [6.374, 1.209, 18.472], [9.916, 8.484, 22.524], [9.929, 9.717, 14.056], [3.405, 1.484, 24.106], [7.183, 1.487, 22.72], [7.575, 8.235, 12.627], [0.822, 10.234, 23.004], [6.073, 6.736, 23.008], [8.266, 0.529, 18.406], [10.318, 8.583, 20.325], [9.909, 1.49, 22.521], [1.937, 4.986, 22.719], [9.949, 10.238, 24.472], [9.947, 3.238, 24.473], [1.08, 6.168, 17.987], [9.95, 6.736, 24.479], [9.135, 0.732, 16.532], [10.842, 7.7, 15.803], [8.475, 0.923, 14.476], [1.473, 4.971, 19.666], [7.187, 4.987, 22.718], [8.287, 3.009, 14.659], [0.894, 3.337, 20.874], [6.0, 10.294, 20.855], [4.659, 1.485, 22.523], [7.51, 6.735, 24.536], [4.7, 10.237, 24.481], [8.581, 2.58, 18.334], [5.706, 2.63, 17.022], [8.654, 1.486, 24.105], [0.772, 10.244, 20.946], [4.7, 6.733, 24.477], [8.659, 8.485, 24.108], [1.942, 8.485, 22.717], [3.405, 4.983, 24.107], [7.506, 3.238, 24.534], [7.19, 8.484, 22.719], [6.069, 3.237, 23.007], [7.508, 10.234, 24.534], [8.819, 5.535, 20.779], [3.924, 1.437, 17.622], [6.07, 10.235, 23.008], [7.018, 4.169, 16.783], [9.809, 4.696, 19.338], [0.82, 3.236, 23.004], [7.363, 4.938, 19.392], [8.657, 4.986, 24.107], [1.934, 1.485, 22.717], [1.524, 1.533, 20.286], [0.822, 6.737, 23.008], [5.982, 3.173, 20.968], [5.21, 4.905, 20.206], [4.664, 8.491, 22.526], [4.696, 3.235, 24.476], [8.822, 6.283, 17.374], [6.415, 1.282, 15.438], [10.088, 4.91, 14.025], [3.412, 9.005, 17.535], [5.396, 6.938, 16.838], [1.692, 1.831, 16.064], [7.093, 9.831, 14.03], [6.915, 9.078, 18.076], [8.45, 4.464, 17.828], [3.344, 5.452, 19.87], [4.925, 8.24, 19.29], [9.357, 3.613, 13.469], [6.148, 6.671, 20.893], [4.041, 3.456, 16.094], [1.441, 7.378, 13.597], [8.632, 7.575, 14.457], [10.178, 8.048, 14.086], [10.381, 7.14, 17.309], [3.282, 8.963, 19.289], [2.887, 2.607, 16.995], [8.116, 1.328, 12.601], [10.358, 1.984, 13.857], [1.919, 8.196, 19.743], [5.27, 8.564, 17.273], [9.882, 4.027, 16.74], [9.697, 7.564, 12.263], [3.563, 0.883, 11.822], [10.692, 1.147, 18.779], [1.741, 3.332, 18.187]]}, "run_times": ["melt and quench of 2 cells with the learned potential PET-MAD, 64 runs (173 atoms): 3,516 to 6,441 s each on 4 vCPUs (AMD EPYC).", "r²SCAN relaxation, 128 runs (173 atoms): 107 to 1,546 s each on 16 vCPUs (AMD EPYC, Intel Xeon).", "HSE06 single point, 4 runs (173 atoms): 647 to 3,188 s each on 16 vCPUs (AMD EPYC, Intel Xeon)."]}